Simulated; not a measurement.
{"formula": "Sc4IrCu2Ga", "space_group": "R-3m", "property": "orbital make-up of the electronic states", "method": {"name": "r²SCAN, with Löwdin's projections of the states", "program": "our DFT code", "known_error": "In our tests on 61 crystals, our DFT code and VASP agreed within 0.05 eV on a centre and 1 point on a share nine times in ten, but another choice of orbitals often changes a share by 10 to 60% of itself, and typically moves a centre by 0.1 eV, or by 0.3 for an early metal's d and 0.7 for a metal's p."}, "notes": ["Our DFT code projects the states on free atoms' orbitals, made orthogonal by Löwdin's method, and our own script averages over energy, so counts and shares are approximate.", "A shell's centre is the mean energy of the middle 80% of its filled states, over all its element's atoms, and its marks are the means around their 10% and 90% points. Its count includes its share of the bonds, so a formally empty shell has one too.", "Energies are from the Fermi level, and states are counted down to −12 eV, or −17 for Sc 3d, Ga 4s and Ga 4p. A shell may have gaps between its marks, so its centre is a mean and needn't be a level. Weight in a distant band can pull a mark far out, and the centre too.", "Densities of states are of both spins, and are converged to about 5%, except beside narrow peaks and in dips. Those at the Fermi level are averaged over about 0.1 eV, so beside a steep edge they take in its tail.", "The rest of the states lies in shells that aren't named, such as most elements' outer s, or in no orbital, as between the atoms. Most metals' empty p shells aren't projected on, so their neighbours' counts and shares take in part of that weight.", "The d shell of Sc is wide enough to take in part of the neighbours' states, so its weight in the filled states and at the Fermi level can be too high.", "These states are calculated without spin–orbit coupling, which would split Ir 5d."], "structure": {"cell": {"a": 4.603, "c": 22.639}, "sites": [["Sc", "6c", 0, 0, 0.121], ["Sc", "6c", 0, 0, 0.3717], ["Ir", "3a", 0, 0, 0], ["Cu", "6c", 0, 0, 0.2468], ["Ga", "3b", 0, 0, 0.5]], "relaxed_in": "r²SCAN", "starting_structure": "a calculated one from the Alexandria database"}, "values": {"filled_shells": {"Sc 3d": {"electrons_per_atom": 1.9, "centre_eV": -2.23, "lower_mark_eV": -4.5, "upper_mark_eV": -0.3}, "Ir 5d": {"electrons_per_atom": 8.1, "centre_eV": -3.03, "lower_mark_eV": -4.1, "upper_mark_eV": -2.1}, "Cu 3d": {"electrons_per_atom": 9.7, "centre_eV": -3.26, "lower_mark_eV": -3.8, "upper_mark_eV": -2.5}, "Ga 4s": {"electrons_per_atom": 1.3, "centre_eV": -6.63, "lower_mark_eV": -7.9, "upper_mark_eV": -3.2}, "Ga 4p": {"electrons_per_atom": 2.9, "centre_eV": -2.3, "lower_mark_eV": -4.7, "upper_mark_eV": -0.7}}, "states_at_the_fermi_level_per_eV_per_atom": 0.55, "mean_states_per_eV_per_atom_in_ranges_from_the_fermi_level": {"−1.5 to 0 eV": 0.54, "−0.3 to 0 eV": 0.49, "0 to 0.3 eV": 0.67, "0 to 1.5 eV": 0.69}, "shares_at_the_fermi_level_percent": {"Sc 3d": 60, "Ga 4p": 7, "Cu 3d": 5, "Ir 5d": 3, "the rest": 25}, "states_at_the_fermi_level_per_eV_per_atom_of_its_element": {"Sc 3d": 0.67, "Ir 5d": 0.12, "Cu 3d": 0.12, "Ga 4s": 0.011, "Ga 4p": 0.3}}, "ground_state": {"method": "r²SCAN", "program": "our DFT code", "energy_above_hull_meV_per_atom": 0, "magnetic_order": "none"}, "notes_on_the_results": {"notes": ["Within 1.5 eV of the Fermi level the density of states, per eV and atom and averaged over about 0.1 eV, is highest (1.67) at the upper end of that range. Within 1.5 eV of the Fermi level it is lowest (0.34) at +0.85 eV."]}, "run_times": {"this_property": ["Our DFT code, r²SCAN single point with density of states (8 atoms, 9×9×9 k-mesh, 17×17×17 k-mesh for the density of states): 27 s on 16 vCPUs (AMD EPYC)."]}}